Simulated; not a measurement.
{"formula": "K2GeO2S", "space_group": "C2/m", "property": "effective masses", "method": {"name": "r²SCAN without spin–orbit coupling or phonons, as the bare bands' conductivity masses, averaged over each edge's carriers at 300 K", "program": "The DFT code and BoltzTraP2 26.3.1", "known_error": "We have no test on bands as narrow as its holes', whose masses depend strongly on the functional, and whose real carriers often hop as small polarons, while in our tests the electrons' masses of 12 semiconductors were 8% off HSE06's."}, "notes": ["A carrier's mass is the harmonic mean over directions.", "The distance to the next band is the least at one k-point, among the states within 0.1 eV of the edge.", "Coordinates of k are in the reciprocal axes of the conventional cell.", "The remaining notes are on the crystal's structure and ground state.", "The gap in r²SCAN is typically 20 to 30% too narrow, by our tests."], "values": {"electron_mass_mₑ": 0.47, "electron_masses_by_direction_mₑ": {"at 15° from the normal to the bc plane": 0.36, "across that direction": 0.54}, "electron_density_of_states_mass_mₑ": 0.46, "effective_density_of_conduction_states_at_300_K_per_cm3": 7.9e+18, "conduction_bottom_at": "Γ", "distance_to_the_next_conduction_band_eV": 1.91, "hole_mass_mₑ": 4.0, "hole_masses_by_direction_mₑ": {"at 10° from the normal to the ab plane": 2.2, "at 10° from a": 5.2, "along b": 10}, "hole_density_of_states_mass_mₑ": 6.0, "effective_density_of_valence_states_at_300_K_per_cm3": 3.7e+20, "valence_top_at": "near k = (0, 0.25, 0)", "distance_to_the_next_valence_band_eV": 0.01}, "structure": {"cell": {"a": 12.562, "b": 6.316, "c": 8.195, "beta": 127.25}, "sites": [["K", "4i", 0.0875, 0, 0.3132], ["K", "4i", 0.3603, 0, 0.2567], ["Ge", "4i", 0.3816, 0, 0.8144], ["O", "4g", 0, 0.2983, 0], ["O", "4i", 0.3747, 0, 0.5991], ["S", "4i", 0.1955, 0, 0.7731]], "relaxed_in": "r²SCAN", "starting_structure": "a calculated one, made by putting other elements into a structure from the Materials Project or the Crystallography Open Database and relaxing it with the learned potential PET-OMat"}, "ground_state": {"method": "r²SCAN", "program": "dft", "energy_above_hull_meV_per_atom": 35, "magnetic_order": "none"}, "run_times": {"this_property": ["r²SCAN single point with band energies, 2 runs (12 atoms, 36 k-points): 18 s (bands at 58 k-points) and 19 s (bands at 56 k-points) on 4 vCPUs (Intel Xeon).", "r²SCAN single point with band energies, 4 runs (12 atoms, 36 k-points): from 6 s (bands at 294 k-points) to 15 s (bands at 320 k-points) on 16 vCPUs, summing to 36 s.", "BoltzTraP2, band interpolation and Boltzmann transport (12 atoms, 5 bands, 635 irreducible k-points): 23 s on 4 vCPUs (Intel Xeon).", "Together these used 14 vCPU-minutes."]}}